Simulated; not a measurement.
{"formula": "Cu2ScO4", "space_group": "C2/c", "property": "electronic permittivity and Born charges", "method": {"name": "HSE06 perturbation theory, with the ions held, on the structure from r²SCAN, in its magnetic order", "program": "dft", "known_error": "In our tests of HSE06 on 15 magnetic insulators, beside four in which it gave no value or didn't finish, the electronic permittivity was typically 6% from the measured one, and no crystal's mean error was much over 10%, except in two compounds of Eu, whose values were 20 and 51% too high."}, "notes": ["The indices and the reflectance, at normal incidence, hold well below the gap and above the vibrations, and the polarisability is by Clausius and Mossotti's relation. A single permittivity is a mean over directions, and the single index and the reflectance follow from the mean electronic permittivity. The principal indices are listed lowest first, and the birefringence is their spread.", "Tensors have x along a and y in the plane of a and b, and a Born tensor is that of the atom at its site's listed position, with a row for each direction of the field. An element's sites are numbered in the structure's order.", "The structure's stability wasn't tested in HSE06.", "The remaining notes are on the crystal's structure and ground state.", "r²SCAN can choose the wrong magnetic order, or give one to a crystal that really has none."], "caution": "Some of these results are doubtful; see the notes after them.", "structure": {"cell": {"a": 7.529, "b": 9.366, "c": 5.391, "beta": 133.38}, "sites": [["Cu", "4a", 0, 0, 0], ["Cu", "4c", 0.25, 0.25, 0], ["Sc", "4e", 0, 0.3735, 0.25], ["O", "8f", 0.1613, 0.1799, 0.2172], ["O", "8f", 0.1965, 0.4262, 0.0949]], "relaxed_in": "r²SCAN", "starting_structure": "a calculated one from the Materials Project"}, "values": {"electronic_permittivity": 6.4, "refractive_index": 2.53, "principal_refractive_indices": [2.191, 2.648, 2.719], "birefringence": 0.528, "reflectance_below_the_gap": 0.188, "electronic_polarisability_Å3_per_formula_unit": 10.6, "electronic_permittivity_tensor": [[6.4, 0, -0.99], [0, 7.39, 0], [-0.99, 0, 5.41]], "born_charges_e": [{"site": "Cu1", "mean": 1.9, "tensor": [[1.44, 0.44, 0.5], [0.01, 2.26, -0.31], [0.49, -0.11, 2.01]]}, {"site": "Cu2", "mean": 1.87, "tensor": [[2.35, -0.29, -0.77], [-0.16, 1.84, -0.14], [-0.97, 0.19, 1.41]]}, {"site": "Sc", "mean": 4.09, "tensor": [[4.4, 0, -0.49], [0, 3.88, 0], [-0.16, 0, 4.0]]}, {"site": "O1", "mean": -1.99, "tensor": [[-2.1, -0.46, 0.54], [-0.07, -1.71, 0.29], [0.27, 0.33, -2.16]]}, {"site": "O2", "mean": -1.94, "tensor": [[-1.99, 0.48, -0.16], [0.37, -2.28, 0], [0.05, -0.41, -1.55]]}]}, "ground_state": {"method": "r²SCAN", "program": "dft", "energy_above_hull_meV_per_atom": 4, "magnetic_order": "antiferromagnetic"}, "notes_on_the_results": {"notes": ["Where the gap without exact exchange is narrow or closed, as it is here, HSE06's electronic permittivity can be far off.", "The remaining notes are on the crystal's structure and ground state.", "Without a U, the gap in r²SCAN of a compound with moments on an open d shell can be several times too narrow."]}, "run_times": {"this_property": ["HSE06 single point (28 atoms, 36 k-points, spin-polarised): 2.1 min on 16 vCPUs (AMD EPYC).", "HSE06 DFPT permittivity and Born charges with their ground state (28 atoms, 36 k-points, spin-polarised): 84 min on 32 vCPUs (AMD EPYC).", "Together these used 45 vCPU-hours."]}}